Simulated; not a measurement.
{"formula": "Cu2In", "space_group": "P6_3/mmc", "property": "surface energy and work function", "of": {"face": "(1 1 -2 3)", "termination": "half a plane of CuIn, with Cu at 0.34 Å beneath it as cut"}, "method": {"name": "r²SCAN on a slab", "program": "dft", "known_error": "In our r²SCAN tests, work functions were 0.2 eV too low on average and up to 0.7 (37 faces of 16 crystals), and five elements' mean surface energies within 21% of measurement; compounds' are untested."}, "notes": ["The surface stress is rough: in our test on one face of a metal, it went from 0.8 to 1.9 N/m with the mesh and the thickness.", "The cut leaves half of one plane on each side, and a face that ends in a whole plane can have very different values.", "The cut breaks 34.0 Cu–In (2.54 to 2.87 Å) and 21.6 Cu–Cu (2.66 to 2.87 Å) bonds per nm², for the two new faces together.", "The slab is bare and stoichiometric. A learned potential (PET-OMat) chose its cut and starting positions, from which r²SCAN relaxed it, with its middle held. A reconstruction may have been missed, and no other thickness was tried.", "The remaining notes are on the crystal's structure and ground state.", "A real form can lie above another if it is made at high pressure or temperature. DFT can also misrank two forms, as r²SCAN puts rutile above anatase, and hcp Co above bcc."], "caution": "Some of these results are doubtful; see the notes after them.", "structure": {"cell": {"a": 4.405, "c": 5.31}, "sites": [["Cu", "2a", 0, 0, 0], ["Cu", "2c", "1/3", "2/3", 0.25], ["In", "2d", "1/3", "2/3", 0.75]], "relaxed_in": "r²SCAN", "starting_structure": "a calculated one from the Materials Project", "slab": {"atoms": 96, "thickness_A": 11.0, "surface_cell": {"a": 7.63, "b": 16.95, "gamma": 90.0}}}, "values": {"surface_energy_J_per_m2": null, "work_function_eV": 4.33, "tensile_surface_stress_averaged_over_directions_N_per_m": 2.6, "outer_atoms_move_out_from_slab_middle_A": {"Cu": -0.8, "In": -0.31}}, "ground_state": {"method": "r²SCAN", "program": "dft", "energy_above_hull_meV_per_atom": 104, "magnetic_order": "none"}, "notes_on_the_results": {"notes": ["Relaxed in a learned potential, the crystal would itself distort in this face's cell. That may have lowered the surface energy by up to 0.10 J/m², so it isn't given as a value. The slab's free planes may have distorted too, so its other values are less sure.", "Relaxing forms new Cu–Cu bonds of 2.40 Å in place of severed ones.", "It moves Cu atoms by up to 2.3 Å, so the values are of a face that has rearranged, and may no longer end as it was cut.", "Another cut of this face gives 0.88 J/m², as the mean of its two sides.", "The remaining notes are on the crystal's structure and ground state.", "Another structure of this formula, one from Alexandria in space group Fd-3m, lies 102 meV per atom below the crystal."]}, "run_times": {"this_property": ["The learned potential PET-OMat, first guess at the structure, which DFT may not use (6 atoms): 13 s on 4 vCPUs (AMD EPYC).", "The learned potential PET-OMat, screening and relaxations of candidate slabs, 4 runs (at most 112 atoms): from 84 s (1 face) to 7.2 min (13 faces) on 16 vCPUs, summing to 12 min.", "r²SCAN relaxation in a fixed cell, 6 runs (cell with vacuum): from 18 min (48 atoms, 24 k-points, 4 steps) to 3.5 h (96 atoms, 15 k-points, 13 steps) on 16 vCPUs, summing to 6.6 h.", "r²SCAN single point, 9 runs: from 61 s (6 atoms, 2,256 k-points) to 8.7 min (48 atoms, 55 k-points, cell with vacuum) on 16 vCPUs, summing to 37 min.", "r²SCAN single point, 2 runs (96 atoms, cell with vacuum): 10 min (24 k-points) and 20 min (32 k-points) on 32 vCPUs (AMD EPYC).", "Together these used 134 vCPU-hours.", "These runs were for 6 cuts of its faces together."]}}